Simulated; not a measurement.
{"material": "amorphous Hf₄₅Si₃₂Al₂₃ oxide", "family": "amorphous high-κ oxides", "design": {"base": "Hf", "second": "Al", "second_percent": 23, "third": "Si", "third_percent": 32, "fourth": null, "fourth_percent": 0, "nitrogen": 0}, "nominal_atomic_percent": {"Al": 7.97, "Hf": 15.6, "O": 65.34, "Si": 11.09}, "method": "One cell of this glass, which learned potentials quenched from the melt and DFT then relaxed. One cell's values scatter about the glass's. Springs kept the hot anions from pairing. So fast a quench leaves more disorder than a real glass has, and the composition may really crystallise or unmix. VASP then calculated the cells in r²SCAN+rVV10 at one k-point, without spin. A cell counts as relaxed if no force is over 0.15 eV/Å. A learned potential proposes how the ions follow a strain or a field, and directions in which it slides are pinned. That can leave one cell's modulus a fifth too high. The moduli are Voigt's averages, an upper bound. Neighbours are counted within 1.32 times the cation's usual distance to its three nearest anions, and their means are over the cations. The mean bond length averages each kind of bond's median. The formation energy is from the elements' crystals and molecules, whose runs had their own cutoff and k-meshes, with no correction. The electrons' responses are plain r²SCAN's. The spectrum is of independent electrons on a finer mesh, with the empty bands raised by HSE06's shift. Tauc's line is fitted where α is 30,000 to 200,000 per cm, and no gap is given where it ends well below the cells' lowest transitions. The index is at 633 nm, from ε∞ in a finite field, with that spectrum's dispersion.", "check_against_measurements": {"summary": "Against measurements on dense films and bulk glasses of oxides and oxynitrides, this method's mean error, and its root-mean-square error in a change, were: density 1% low and 5% (45 cases); Young's modulus 18% low and 21% (29 cases); index 1% high and 3% (34 cases); dielectric constant κ 3% low and 37% (76 cases); Tauc gap 13% low and 23% (31 cases, and 1 with no value). Over amorphous materials of all sorts, they were 1% high and 2% for 50 bond lengths, and 1% high and 13% for 53 coordination numbers. No formation energy or thermal conductivity was compared.", "properties": {"density": {"bar": "met", "least_change_taken_as_resolved": "12%"}, "Young's modulus": {"bar": "missed, with an error in a change of 21% (23% among films), against a bar of 11% and 64% for predicting no change", "least_change_taken_as_resolved": "26%"}, "refractive index": {"bar": "missed, with an error in a change of 4.1% among films, against a bar of 3.5% and 19% for predicting no change", "least_change_taken_as_resolved": "7%"}, "dielectric constant κ": {"bar": "missed, with an error in a change of 37% (45% among films), against a bar of 15% and 90% for predicting no change", "least_change_taken_as_resolved": "57%"}, "Tauc gap": {"bar": "missed, with an error in a change of 23%, against a bar of 9% and 39% for predicting no change", "least_change_taken_as_resolved": "26%"}, "mean bond length": {"bar": "missed, with an error in a change of 2.7% among films, against a bar of 2% and 22% for predicting no change", "least_change_taken_as_resolved": "4%"}, "mean coordination number": {"bar": "missed, with an error in a change of 13% (15% among films), against a bar of 10% and 69% for predicting no change", "least_change_taken_as_resolved": "17%"}}}, "atoms_in_the_cell": {"Al": 8, "Hf": 15, "O": 64, "Si": 11}, "density_g_per_cm3": 5.567, "youngs_modulus_gpa": 107.021, "mean_coordination": 5.088, "mean_bond_length_angstrom": 1.917, "formation_energy_ev_per_atom": -3.342, "static_dielectric_constant": 10.887, "refractive_index": 1.781, "tauc_gap_ev": 6.026, "bulk_modulus_gpa": 77.508, "shear_modulus_gpa": 42.139, "electronic_dielectric_constant": 3.107, "hse06_gap_between_levels_at_gamma_ev": 5.864, "failures": [], "structure_from_the_learned_potential": {"cubic_cell_side_angstrom": 10.828, "positions_angstrom": {"Al": [[8.881, 1.592, 1.706], [10.168, 8.147, 5.028], [6.252, 7.92, 10.723], [10.556, 0.911, 8.291], [2.056, 9.99, 3.937], [3.608, 4.724, 3.746], [8.423, 10.262, 10.126], [9.558, 3.824, 4.194]], "Hf": [[3.512, 7.856, 9.389], [6.317, 5.09, 8.148], [6.561, 3.173, 3.088], [9.505, 4.314, 0.685], [2.357, 9.953, 7.018], [6.336, 2.111, 10.757], [0.462, 6.763, 7.892], [4.139, 2.225, 7.445], [5.012, 4.976, 0.646], [2.093, 3.836, 1.337], [5.182, 0.356, 4.775], [5.401, 10.48, 8.562], [7.846, 10.018, 2.634], [7.801, 2.636, 6.347], [10.238, 0.443, 5.119]], "O": [[8.011, 4.418, 4.99], [5.96, 3.308, 7.144], [4.8, 6.861, 0.075], [6.959, 0.324, 9.875], [10.779, 4.869, 7.491], [5.206, 4.21, 4.028], [6.661, 6.137, 6.51], [0.892, 10.539, 1.159], [5.162, 9.112, 10.062], [0.165, 4.686, 4.453], [9.521, 7.446, 8.411], [6.742, 5.262, 1.762], [0.437, 4.799, 1.455], [4.066, 8.991, 7.828], [6.92, 6.734, 9.341], [9.017, 6.298, 2.224], [2.197, 1.986, 0.717], [0.481, 0.979, 9.783], [1.405, 0.918, 4.087], [6.616, 1.974, 4.717], [2.316, 8.994, 2.569], [6.058, 4.048, 9.974], [6.914, 7.983, 1.646], [3.315, 9.989, 5.206], [8.739, 3.373, 2.668], [2.004, 6.12, 9.087], [4.373, 5.811, 8.499], [8.322, 0.663, 6.396], [8.248, 4.267, 7.926], [1.608, 8.45, 8.101], [5.322, 3.032, 1.456], [10.38, 3.841, 9.813], [9.334, 9.388, 6.048], [2.593, 5.774, 4.656], [0.571, 9.495, 4.772], [2.501, 3.289, 3.353], [5.427, 0.632, 6.728], [2.379, 8.648, 10.75], [10.55, 2.093, 1.305], [9.27, 8.587, 3.254], [3.512, 5.165, 2.036], [0.377, 7.075, 3.578], [2.869, 3.694, 7.933], [3.908, 0.982, 3.328], [0.695, 7.034, 5.923], [6.945, 6.66, 3.943], [8.225, 2.701, 0.266], [7.053, 1.232, 2.039], [9.057, 6.814, 5.404], [8.067, 8.551, 10.324], [9.186, 0.474, 3.379], [9.627, 2.415, 5.19], [0.153, 8.041, 1.176], [7.009, 9.48, 7.7], [5.022, 1.643, 9.252], [3.236, 4.357, 10.473], [3.416, 2.097, 5.538], [9.654, 2.337, 7.81], [0.593, 0.353, 6.88], [9.042, 5.988, 10.537], [8.868, 10.703, 0.906], [6.431, 9.937, 3.975], [9.299, 10.432, 8.558], [3.153, 0.557, 8.038]], "Si": [[2.758, 1.853, 4.076], [1.024, 5.998, 4.664], [0.818, 1.177, 0.495], [10.153, 7.474, 2.417], [1.498, 9.05, 1.191], [7.668, 6.073, 5.285], [7.372, 6.609, 2.409], [9.821, 3.883, 8.315], [3.071, 4.897, 8.935], [8.494, 7.139, 9.59], [8.379, 10.055, 7.178]]}}, "structure_relaxed_by_dft": {"cubic_cell_side_angstrom": 10.803, "positions_angstrom": {"Al": [[8.869, 1.594, 1.708], [10.155, 8.123, 5.008], [6.222, 7.917, 10.703], [10.542, 0.904, 8.277], [2.059, 9.947, 3.916], [3.611, 4.721, 3.741], [8.408, 10.25, 10.093], [9.536, 3.819, 4.204]], "Hf": [[3.511, 7.827, 9.348], [6.283, 5.083, 8.126], [6.544, 3.163, 3.066], [9.472, 4.32, 0.704], [2.353, 9.906, 6.971], [6.311, 2.103, 10.727], [0.439, 6.757, 7.877], [4.121, 2.226, 7.431], [4.989, 4.966, 0.642], [2.074, 3.828, 1.35], [5.188, 0.341, 4.77], [5.368, 10.46, 8.528], [7.835, 9.999, 2.613], [7.76, 2.616, 6.33], [10.217, 0.44, 5.113]], "O": [[7.987, 4.408, 4.989], [5.916, 3.316, 7.121], [4.779, 6.856, 0.085], [6.948, 0.336, 9.826], [10.74, 4.862, 7.48], [5.204, 4.203, 4.022], [6.635, 6.141, 6.5], [0.893, 10.507, 1.17], [5.133, 9.106, 10.038], [0.178, 4.664, 4.453], [9.469, 7.452, 8.373], [6.73, 5.236, 1.755], [0.425, 4.812, 1.475], [4.066, 8.949, 7.778], [6.883, 6.721, 9.329], [8.993, 6.274, 2.223], [2.219, 1.974, 0.734], [0.509, 0.981, 9.759], [1.428, 0.898, 4.047], [6.614, 1.965, 4.697], [2.324, 8.942, 2.556], [6.033, 4.037, 9.942], [6.902, 7.967, 1.64], [3.336, 9.967, 5.17], [8.722, 3.357, 2.675], [1.958, 6.108, 9.085], [4.333, 5.808, 8.495], [8.313, 0.65, 6.373], [8.209, 4.258, 7.917], [1.601, 8.426, 8.077], [5.292, 3.026, 1.449], [10.339, 3.837, 9.807], [9.331, 9.363, 6.024], [2.606, 5.766, 4.663], [0.601, 9.461, 4.786], [2.499, 3.289, 3.354], [5.461, 0.666, 6.718], [2.371, 8.628, 10.702], [10.54, 2.099, 1.3], [9.27, 8.573, 3.241], [3.5, 5.159, 2.035], [0.384, 7.05, 3.572], [2.84, 3.688, 7.918], [3.962, 1.019, 3.307], [0.698, 7.015, 5.916], [6.918, 6.647, 3.934], [8.196, 2.704, 0.277], [7.03, 1.221, 2.034], [9.042, 6.796, 5.384], [8.031, 8.549, 10.298], [9.181, 0.475, 3.366], [9.598, 2.408, 5.194], [0.157, 8.005, 1.156], [6.988, 9.444, 7.673], [4.988, 1.645, 9.234], [3.209, 4.349, 10.46], [3.399, 2.076, 5.533], [9.614, 2.32, 7.812], [0.611, 0.368, 6.864], [9.01, 5.992, 10.515], [8.858, 10.696, 0.892], [6.445, 9.9, 3.976], [9.287, 10.402, 8.531], [3.183, 0.515, 8.005]], "Si": [[2.773, 1.847, 4.055], [1.033, 5.979, 4.664], [0.836, 1.17, 0.501], [10.139, 7.446, 2.405], [1.502, 9.013, 1.178], [7.644, 6.062, 5.276], [7.35, 6.591, 2.403], [9.782, 3.871, 8.306], [3.026, 4.89, 8.927], [8.457, 7.137, 9.565], [8.363, 10.016, 7.158]]}}, "run_times": ["melt and quench on the learned potential PET-MAD-S 1.6 (with VASP's single points, to correct its pressure), 6 runs (98 to 101 atoms): 3,111 to 9,680 s each on 4 vCPUs (AMD EPYC, Intel Xeon).", "r²SCAN+rVV10 relaxation in VASP, 6 runs (98 to 101 atoms): 204 to 615 s each on 16 vCPUs (AMD EPYC, Intel Xeon).", "r²SCAN response to a field in VASP, 4 runs (98 to 101 atoms): 1,022 to 1,532 s each on 16 vCPUs (AMD EPYC, Intel Xeon).", "r²SCAN+rVV10 force constants in VASP, 4 runs (98 to 101 atoms): 485 to 759 s each on 16 vCPUs (AMD EPYC, Intel Xeon).", "r²SCAN+rVV10 elastic constants in VASP, 6 runs (98 to 101 atoms): 823 to 1,363 s each on 16 vCPUs (AMD EPYC, Intel Xeon).", "HSE06 levels in VASP, 4 runs (98 to 101 atoms): 145 to 221 s each on 16 vCPUs (AMD EPYC, Intel Xeon).", "r²SCAN optical spectrum in VASP, 4 runs (98 to 101 atoms): 382 to 922 s each on 16 vCPUs (AMD EPYC, Intel Xeon)."]}